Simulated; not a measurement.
{"formula": "B2O3", "space_group": "Cmc2_1", "property": "point defect", "of": {"defect": "Al on B's site"}, "method": {"name": "r²SCAN supercell at one k-point, searched from several starting structures in PBEsol, corrected for its size, and set against HSE06's band edges", "program": "VASP 6.6.1, with our DFT code for the band edges and the permittivity, and pydefect 0.10.1 for the correction"}, "notes": ["Charges from +2 to −4 were calculated, in a supercell of 120 atoms whose images lie 10.0 Å apart. There, at one mean-value k-point, away from Γ, VASP relaxed 25 defect structures with PBEsol, and then, with r²SCAN, the best at each charge that the defect held. A relaxation stops, often at its first step in the second functional, once it is predicted to gain under 4 meV more in the first or 8 meV in the second, and that gain is counted. One that runs out of steps may have up to 50 meV left. The size correction (after Kumagai and Oba) uses a static permittivity of 6.1 to 6.3 by axis.", "The remaining notes are on the crystal's structure and ground state.", "The measured crystal that matches it was made under high pressure, and may be only metastable at normal pressure.", "A real form can lie above another if it is made at high pressure or temperature. DFT can also misrank two forms, as r²SCAN puts rutile above anatase, and hcp Co above bcc.", "The gap in r²SCAN is typically 20 to 30% too narrow, by our tests."], "caution": "Some of these results are doubtful; see the notes after them.", "values": {"host_band_gap_eV": 10.64, "stable_charges": [0, -4], "transition_levels": [{"charges": "0/-4", "above_valence_band_eV": 7.23, "below_conduction_band_eV": 3.4}], "formation_energy_with_fermi_level_at_valence_band_top_eV": {"0": 1.69, "-3": 24.31, "-4": 30.62}, "formation_energy_with_fermi_level_in_mid_gap_eV": 1.69, "growth_for_these_energies": {"favours_the_defect": "most", "chemical_potentials_from_elements_at_0_K_eV": {"Al": -2.37, "B": -0.2}, "in_equilibrium_with": ["solid Al₄B₆O₁₅ from the Materials Project"]}}, "structure": {"cell": {"a": 7.809, "b": 4.617, "c": 4.132}, "sites": [["B", "8b", 0.1651, 0.1591, 0], ["O", "4a", 0, 0.2453, 0.9325], ["O", "8b", 0.2091, 0.1304, 0.3505]], "relaxed_in": "r²SCAN", "starting_structure": "a measured one from the Crystallography Open Database"}, "ground_state": {"method": "r²SCAN", "program": "our DFT code", "energy_above_hull_meV_per_atom": 11, "magnetic_order": "none"}, "notes_on_the_results": {"notes": ["Aligned by the mean electrostatic potential, HSE06's valence-band top lies 0.94 eV below r²SCAN's, and its conduction-band bottom 0.34 eV above r²SCAN's, whose gap is 9.35 eV with the supercell's settings. Unless it is said below, a deep level stays put while those edges move, so its depth changes by that edge's shift.", "The level (0/−4) takes more than one electron at once (negative U), and there the charge −1 lies 1.21 eV higher, −2 lies 1.06 eV higher and −3 lies 0.92 eV higher.", "At a charge of 0, it has 4 O at 1.64 to 1.73 Å, where B had 4 O at 1.38 to 1.51 Å. At a charge of −4, it has 4 O at 1.65 to 1.75 Å, where B had 4 O at 1.38 to 1.51 Å, and 2 B atoms have moved 1.2 to 1.5 Å off their sites. At a charge of +1 the defect has the localised hole. 79% of its orbital is on one O, with 8% on another O nearby. The first O's 2 bonds to B, of 1.38 Å, lengthen by 0.14 Å. The O moves 0.21 Å relative to those neighbours.", "The following capture's numbers are only for information, and aren't settled, since the energy of one of its two charges isn't. At a charge of +1 the defect can capture an electron from the conduction-band bottom, which frees 9.60 eV. The atoms then move, by 1.2 amu^½ Å in mass-weighted distance, and give 1.65 eV to phonons, so the emission peaks at 7.95 eV. Of that relaxation, 0.36 eV is the correction for the cell's size, mostly for the ions' polarisation beyond it. The motion and its forces are only those within the cell. By the forces that set off that motion, the phonons' mean energy is 116 meV, and so the Huang–Rhys factor is 14. That makes the band 1.03 eV wide at half its height in the cold, and 1.04 eV at 300 K. The two states' parabolas cross 9.6 eV up, which is the classical barrier to capture without light. Any error in HSE06's gap passes into these energies.", "A hole traps itself beside it by 1.04 eV, and in the perfect crystal by 1.02 eV, so the defect hardly binds it, and the energy and levels at a charge of +1 aren't counted.", "These numbers aren't settled, and are only for information. With the Fermi level at the valence-band top, the formation energy came out at 0.65 eV at a charge of +1. A localised carrier's energy is from an orbital of the distorted cell without it, and moves with its band edge from r²SCAN to HSE06. Counted from the valence-band top, the runs put the level (+1/0) at 1.04 eV.", "With the Fermi level at the valence-band top, the formation energy is 10.13 eV at a charge of −1 and 17.22 eV at −2. By these runs those charges are never stable.", "O₂ is taken as no richer than at 1000 K and 1 bar, and all else is at 0 K. With the Fermi level less than 2.98 eV below the conduction-band bottom its energy is below zero, so it would form until it had pushed the Fermi level back. The supercell's shape and volume were held, and the strain around this Al reaches its images, so the formation energies may be too high or too low.", "The size correction reaches 2.5 eV, so the energy at a charge of −4 is less sure. An electron that might trap itself beside it wasn't sought. This Al has its usual valence at a charge of 0, so at −4 the last electrons may be trapped on the host's atoms beside it. Only the nearest neighbours are listed, so longer bonds may be left out. HSE06 often makes so wide a gap too narrow, by a few tenths of an eV or, in the widest, by over 2 eV, so levels may lie further from one edge or both than is given, and one just inside the true gap may be missed. The edges' error also passes into the formation energies of charged states, and of those with a shallow or localised carrier.", "The remaining notes are on the crystal's structure and ground state.", "The crystal lies 11 meV per atom above another structure of this formula, a measured one (COD 1510796) in space group P3_121."], "on_the_method": {"known_error": "This sort of defect wasn't checked systematically, but donors' levels deeper than 0.1 eV were 0.4 eV from measured ones on average, and anion vacancies' 0.6 eV; formation energies were 0.5 eV off for Schottky and Frenkel pairs, nearly all in halides, and a like calculation of neutral oxygen vacancies was 0.8 eV off."}}, "run_times": {"this_property": ["Our DFT code, r²SCAN single point (10 atoms, 120 k-points): 6 s on 4 vCPUs (AMD EPYC).", "Our DFT code, HSE06 single point with band energies (10 atoms, 64 k-points, bands at 4 k-points): 16 s on 16 vCPUs (AMD EPYC).", "Our DFT code, r²SCAN single point with band energies (10 atoms, 7×7×7 k-mesh, bands at 4 k-points): 8 s on 4 vCPUs (AMD EPYC).", "Our DFT code, r²SCAN DFPT Γ-point phonons, permittivity and Born charges with their ground state (10 atoms, 120 k-points, further k-points of its own for the field's response): 11 s on 16 vCPUs (AMD EPYC).", "pydefect, finite-size charge corrections, 31 runs: 2 to 5 s each on 4 vCPUs, summing to 96 s.", "Its runs, timed or not, include those on the perfect crystal, and any on an element, but not those behind its hull of competing phases."]}}